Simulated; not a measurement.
{"formula": "GdZrSb", "space_group": "I4/mmm", "property": "magnetic moments under pressure", "method": {"name": "r²SCAN+rVV10, from cells of slightly less and more volume with the shape and atoms relaxed, at 0 K", "program": "dft", "known_error": "In our tests of r²SCAN on three strongly magnetic metals, the net moment's fall with pressure was within 12% of the measured one in two of them, but three times too small in YFe₂, and in 29 crystals whose d ln m/d ln V was 1 or more, another meta-GGA found no magnetic order in half, and typically differed by a factor of two in the rest."}, "notes": ["The values leave out spin–orbit coupling."], "caution": "The crystal's structure or ground state is in some doubt; see the notes after the results.", "values": {"log_moment_slope_with_log_volume": 0.14, "hydrostatic_bulk_modulus_GPa": 84.7}, "structure": {"cell": {"a": 4.267, "c": 16.85}, "sites": [["Gd", "4e", 0, 0, 0.1787], ["Zr", "4c", 0, 0.5, 0], ["Sb", "4e", 0, 0, 0.3709]], "relaxed_in": "r²SCAN+rVV10", "starting_structure": "a calculated one from the Materials Project"}, "ground_state": {"method": "r²SCAN+rVV10", "program": "dft", "energy_above_hull_meV_per_atom": 0, "magnetic_order": "ferromagnetic", "kind_of_order_is_decided_in_this_method": false}, "notes_on_the_results": {"notes": ["With 2% less and more volume (steps of 0.02 in ln V), and the shape and atoms relaxed, in the same magnetic order, the pressure changes by +1.77 and −1.62 GPa, which is a bulk modulus of 84.7 GPa. Each 1% of volume changes a by 0.36% and c by 0.29%.", "The integral of the spin density's size, which is 2.67 μB per atom, changes by −0.27% when squeezed and by +0.28% when stretched, so d ln m/d ln V is 0.14. The net moment changes by −0.018 and +0.019 μB per formula unit.", "The remaining notes are on the crystal's structure and ground state.", "The magnetic order is undecided, since the lowest states are too close to rank with confidence.", "r²SCAN+rVV10 can choose the wrong magnetic order in a metal."]}, "run_times": {"this_property": ["r²SCAN+rVV10 relaxation in a fixed cell, 5 runs (6 atoms, 576 k-points, spin-polarised): from 13 s (1 step) to 39 s (2 steps) on 16 vCPUs (AMD EPYC), summing to 1.8 min."]}}